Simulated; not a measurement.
{"title": "H₂O breaking the Si–Si back bond of (*Ge)(*GeH)(*Si)Si(OH), on Si₀.₅Ge₀.₅(100)-(2×1), with one H on each dimer atom, at site 2", "sort": "cleavage of a back bond", "process": "chemical etching, by neutral molecules or atoms in a vacuum, with no ions, light or solvent", "equation": "(*Ge)(*GeH)(*Si)Si(OH) + H₂O(g) → (*Ge)(*GeH)Si(OH)₂ + *SiH", "notation": "A star marks an atom that is bound to the rest of the solid, a dot a dangling bond, and (g) one molecule or atom in the gas.", "surface": "Si₀.₅Ge₀.₅(100)-(2×1), with one H on each dimer atom. On the reacting Si atom, OH took the place of H.", "molecules": ["H₂O, water"], "series": [{"series": "A molecule breaks one of a surface atom's bonds (the etchant: H₂O; the surface: Si₀.₅Ge₀.₅(100)-(2×1), with one H on each dimer atom; the site: 2; the bond: to *Si (a back bond); the atom's end groups: (OH); the atom's bonds to the solid: 3)", "what_changes": "the proton's relay", "here": "none"}, {"series": "A molecule breaks one of a surface atom's bonds (the etchant: H₂O; the proton's relay: none; the surface: Si₀.₅Ge₀.₅(100)-(2×1), with one H on each dimer atom; the site: 2; the atom's end groups: (OH); the atom's bonds to the solid: 3; the kind of bond: one to the solid)", "what_changes": "the bond", "here": "to *Si (a back bond)"}, {"series": "A molecule breaks one of a surface atom's bonds (the etchant: H₂O; the proton's relay: none; the surface: Si₀.₅Ge₀.₅(100)-(2×1), with one H on each dimer atom; the site: 2; the bond: to *Si (a back bond); the atom's bonds to the solid: 3)", "what_changes": "the atom's end groups", "here": "(OH)"}, {"series": "A molecule breaks one of a surface atom's bonds (the etchant: H₂O; the proton's relay: none; the atom's end groups: (OH); the atom's bonds to the solid: 3; the kind of bond: one to the solid)", "what_changes": "the surface and its site, and where an atom has unlike bonds the one that breaks", "here": "Si₀.₅Ge₀.₅(100)-(2×1), with one H on each dimer atom; site 2; (*Ge)(*GeH)(*Si)Si(OH); bond to *Si (a back bond)"}, {"series": "A molecule breaks one of a surface atom's bonds (the etchant: H₂O; the proton's relay: none; the surface: Si₀.₅Ge₀.₅(100)-(2×1), with one H on each dimer atom; the site: 2; the atom's end groups at first: (OH); the kind of bond: one to the solid; the earlier steps' gas: H₂O)", "what_changes": "the number of earlier steps on that atom, and where an atom has unlike bonds the one that breaks", "here": "0, (*Ge)(*GeH)(*Si)Si(OH), bond to *Si (a back bond)"}], "method": {"slab": "The slab was cut from the bulk crystal, with 7 atomic layers and an H-capped back. The lowest 2 layers and their H are held. For this record DFT relaxed all but the 32 held atoms of the slab's 81 (Ge₂₈Si₂₈H₂₄O), in a periodic cell of 11.07 by 11.07 Å at 90° (1.22 nm²) that is 25 Å high. The cell's sides and the held atoms' places were set beforehand, with our DFT code, another plane-wave PAW code.", "dft": "Plane-wave PAW DFT in VASP 6.6.1, with a cutoff of 500 eV, a 2×2 mesh of k-points shifted from Γ by 0.5 and 0.5 of a step, Gaussian smearing of 0.01 eV and a dipole correction. Each gas is one molecule in a box, at the same cutoff. The PAW datasets are VASP's Ge_GW, H_GW, O_GW_new and Si, whose projectors are applied in real space on slabs. Structures were converged on r²SCAN+rVV10's own forces, to 0.03 eV/Å unless a doubt says otherwise, by our optimiser, in which a learned potential only chooses the next point. Each energy is then a single point from a fresh start, with its total moment held at a whole number. Where a closed shell on a slab had orbitals that polarise easily, or a narrow gap, a start with opposed moments was tried too, and a triplet if that won, if the gap was narrow or, in r²SCAN+rVV10, if one atom had filled and empty levels close together. A molecule with a small gap was tried at other total moments. Other methods began from r²SCAN+rVV10's moments, and on a slab kept an open shell's total. The lowest state is given, and that search can miss a lower one. The values in HSE06-D3(BJ), rev-vdW-DF2 and RPBE are such single points on r²SCAN+rVV10's structures, and not those methods' own minima or saddles. RPBE has no dispersion term, so can put a state that dispersion binds, as it does a large adsorbed molecule, far too high. Short launches in RPBE start each run, seed its spins, and print the charges of r²SCAN+rVV10's orbitals, which they then hold still. Their energies and forces, of which VASP can warn, aren't used. HSE06's exact exchange is on VASP's coarser grid (PRECFOCK = Fast), which by an estimate puts about 1% of such cases off by 0.02 to 0.05 eV, or over 10% of a small value.", "search": "Paths were searched with the potential PET-MAD (PET-MAD-S 1.6, learned from r²SCAN without spin), with D3(BJ) added. From 1 choice of reacting atoms it relaxed 101 poses with the bonds half made, tried to climb from 7 of them to saddles, and drove the bonds from 10 other starts, and found 16 paths, repeats included. 3 of the lowest paths were then tried in DFT. The record gives one that runs downhill from the gas if there is one, and otherwise the lowest, preferring those without side reactions. Each saddle has a negative curvature in DFT, and was followed down on both sides. A lower path, or another reaction altogether, may exist. Any barrier between the gas and the path's start wasn't searched for in DFT. Beside those counts, a second search from 23 new starts, with another learned potential, offered DFT one further path. The path that is given came from it. The lowest product was also sought by a second search, from new starts.", "clusters": "A value “on a cluster” is the slab's in HSE06-D3(BJ), plus the named method's less HSE06-D3(BJ)'s on H18Ge4O2Si5, which is cut from each structure around the reacting atoms, with H on its 12 cut bonds. A gas is its own cluster. Those runs are PySCF's, all-electron and scalar-relativistic (X2C), with density fitting and no counterpoise correction. The functionals are in x2c-TZVPPall with added diffuse functions, and the VV10 and rVV10 terms are evaluated on densities that were converged without them. Whatever the cluster leaves out, such as most of a molecule's binding by dispersion, stays the hybrid's. As a test of the cut, the change from r²SCAN+rVV10 to HSE06-D3(BJ) in the barrier differs by 0.03 eV between cluster and slab, or 2% of that value. In six steps of deposition, ωB97M-V's values on a cluster lay a mean 0.07 eV (6%) from its values on the whole slab in our DFT code, mostly binding more, and 0.19 eV (25%) for one adsorption.", "zero_point_terms": "They are harmonic, from the vibrations of 14 atoms at and around the reacting bonds, with all the others held. DFT's are from central differences of 0.03 Å, which soften the turning of an X–H, so that a free H₂'s or HF's reads up to about 200i cm⁻¹. "}, "known_errors": ["Where 17 saddles from the same search were set against experiments, mostly for small molecules on silicon and metals, r²SCAN+rVV10's energy from the gas was off by 0.38 eV on average (70% of their mean size), and too low in 16. Against seven measured activation energies of eliminations from silanes, halodisilanes and germanes in the gas, r²SCAN+rVV10 with zero-point terms was off by 0.18 eV on average (8%), and missed our mark on the changes between like reactions (0.28 eV off, or about 100% of their mean size). On those molecules ωB97M-V (7%) and CCSD(T) (5%) met our marks. The highest step of one atom's removal didn't predict the measured activation energies of eight whole etches of Si and SiO₂, and missed our mark. Three of those, all by halogens or their atoms, had a stage for which no path to a stable product was found, and the other five were off by 0.8 eV on average (about 80%). These checks, and any counts of repeated searches, are from calculations in our DFT code, another code. The quickest 26 of 28 steps that were searched afresh in both codes had the same sort of outcome, though in one a search found only a part of the path. Their r²SCAN+rVV10 barriers and other energies differed by a mean 0.018 eV (under 2%), and by at most 0.05 eV but for two reaction energies (0.13 and 0.28 eV), whose searches probably found different products. The other 2 weren't compared.", "In a random 44 steps with a whole barrier, a harder search from another seed moved that by a mean 0.04 eV (3%), and lowered no highest saddle by over 0.05 eV, but in two it found only a barrier 0.3 or 0.5 eV (5 or 48%) higher. Of eight with a partial or stray path, it lowered one by 1.05 eV (75% of those barriers' mean). Of 11 with no barrier, it gave a saddle in one. ", "Energies are electronic ones, extrapolated to no smearing, with no zero-point, thermal or entropy terms and no spin–orbit coupling. They hold for this slab and coverage, and the slab's size wasn't varied for this case."], "doubts": ["The alloy is one random arrangement, with each layer half Ge and every dimer Si–Ge, whereas Ge gathers at a real face."], "reacting_bonds": {"mechanism_searched": "The reacting Si atom gains OH, and the Si atom from which it parts gains H.", "site_and_mechanism": "directly", "bonds_to_form": ["Si49–O82", "Si42–H83"], "bonds_to_break": ["O82–H83", "Si49–Si42"]}, "outcome": "One saddle was found on the path.", "values": [{"quantity": "barrier", "definition": "The energy of the saddle less that of the adsorbed complex. The path itself starts 0.12 eV above the latter, and no barrier between those two was calculated.", "eV": {"r²SCAN+rVV10": 1.58, "HSE06-D3(BJ)": 1.61, "rev-vdW-DF2": 1.54, "RPBE": 1.7, "ωB97M-V on a cluster": 1.62}, "agreement": "The slab's 3 methods with dispersion span 0.07 eV, or 4% of r²SCAN+rVV10's value.", "zero_point_term_to_add_eV": {"r²SCAN+rVV10": -0.05}}, {"quantity": "saddle's energy from the gas", "definition": "The energy of the saddle less that of the reactants apart. It's negative where the saddle lies below the gas's level.", "eV": {"r²SCAN+rVV10": 1.06, "HSE06-D3(BJ)": 1.12, "rev-vdW-DF2": 1.05, "RPBE": 1.54, "ωB97M-V on a cluster": 1.16}, "agreement": "The slab's 3 methods with dispersion agree on the sign, and span 0.07 eV, or 7% of r²SCAN+rVV10's value. RPBE, without dispersion, has the same sign as r²SCAN+rVV10.", "zero_point_term_to_add_eV": {"r²SCAN+rVV10": 0.03}}, {"quantity": "reverse barrier", "definition": "The energy of the saddle less that of the path's end.", "eV": {"r²SCAN+rVV10": 1.58, "HSE06-D3(BJ)": 1.46, "rev-vdW-DF2": 1.47, "RPBE": 1.52, "ωB97M-V on a cluster": 1.69}, "agreement": "The slab's 3 methods with dispersion span 0.12 eV, or 8% of r²SCAN+rVV10's value.", "zero_point_term_to_add_eV": {"r²SCAN+rVV10": 0.01}}, {"quantity": "adsorption energy", "definition": "The energy of the adsorbed complex less that of the reactants apart. It's negative where the gas binds, before it reacts. Only places near the reacting sites were searched.", "eV": {"r²SCAN+rVV10": -0.53, "HSE06-D3(BJ)": -0.49, "rev-vdW-DF2": -0.49, "RPBE": -0.16, "ωB97M-V on a cluster": -0.47}, "agreement": "The slab's 3 methods with dispersion agree on the sign, and span 0.04 eV, or 8% of r²SCAN+rVV10's value. RPBE, without dispersion, has the same sign as r²SCAN+rVV10.", "zero_point_term_to_add_eV": {"r²SCAN+rVV10": 0.08}}, {"quantity": "reaction energy", "definition": "The energy of the path's end less that of the reactants apart. It's negative where the step releases energy. The product is the minimum in which this path ends, and may not be the lowest.", "eV": {"r²SCAN+rVV10": -0.52, "HSE06-D3(BJ)": -0.34, "rev-vdW-DF2": -0.42, "RPBE": 0.02, "ωB97M-V on a cluster": -0.54}, "agreement": "The slab's 3 methods with dispersion agree on the sign, and span 0.18 eV, or 35% of r²SCAN+rVV10's value.", "zero_point_term_to_add_eV": {"r²SCAN+rVV10": 0.02}}, {"quantity": "reaction energy to the lowest product found", "definition": "The same equation's energy, to the lowest product of a separate search over sites and conformers, which a learned potential proposed and DFT relaxed. No path to that product was calculated. This case's series take this value. Its route or site: directly. In it Si42 is bonded to H83, Si37, Si34 and Ge50; Si49 is bonded to O82, O80, Ge52 and Ge41; O82 is bonded to H84 and Si49; H83 is bonded to Si42.", "eV": {"r²SCAN+rVV10": -0.58, "HSE06-D3(BJ)": -0.38, "rev-vdW-DF2": -0.48, "RPBE": -0.03}, "agreement": "The slab's 3 methods with dispersion agree on the sign, and span 0.20 eV, or 34% of r²SCAN+rVV10's value."}], "rate_constants": {"about": "log₁₀ of rates in s⁻¹ over one saddle at one site, by harmonic transition-state theory. Each takes its method's energies, and r²SCAN+rVV10's quantum vibrations of the atoms that the zero-point terms cover, with those under 50 cm⁻¹ raised to that. The spread is that of the methods with dispersion. It isn't the whole error, since tunnelling, other paths, anharmonic motion and the other atoms' entropy are left out. None is given where a barrier is too low for the theory, or from a molecule that the method binds by under 3kT. They haven't been checked against measurements, and aren't rates of growth or etching.", "tables": [{"of": "From the gas over the saddle. It's for a free site and an ideal gas at 1 Torr, and holds while adsorbed molecules mostly desorb again. None is given where they would mostly fill the site.", "rates": [{"celsius": 25, "log10_per_second": {"r²SCAN+rVV10": -15.9, "HSE06-D3(BJ)": -16.9, "rev-vdW-DF2": -15.8, "RPBE": -24.0, "ωB97M-V on a cluster": -17.6}, "spread_in_decades": 1.8}, {"celsius": 250, "log10_per_second": {"r²SCAN+rVV10": -8.2, "HSE06-D3(BJ)": -8.8, "rev-vdW-DF2": -8.2, "RPBE": -12.9, "ωB97M-V on a cluster": -9.2}, "spread_in_decades": 1.0}, {"celsius": 600, "log10_per_second": {"r²SCAN+rVV10": -4.0, "HSE06-D3(BJ)": -4.4, "rev-vdW-DF2": -4.0, "RPBE": -6.8, "ωB97M-V on a cluster": -4.6}, "spread_in_decades": 0.6}]}, {"of": "From the adsorbed complex over the saddle. The molecule can desorb instead, so this doesn't rank gases by how readily they react.", "rates": [{"celsius": 25, "log10_per_second": {"r²SCAN+rVV10": -14.0, "HSE06-D3(BJ)": -14.5, "rev-vdW-DF2": -13.3, "RPBE": null, "ωB97M-V on a cluster": -14.8}, "spread_in_decades": 1.5}, {"celsius": 250, "log10_per_second": {"r²SCAN+rVV10": -3.1, "HSE06-D3(BJ)": -3.4, "rev-vdW-DF2": -2.7, "RPBE": null, "ωB97M-V on a cluster": -3.5}, "spread_in_decades": 0.8}, {"celsius": 600, "log10_per_second": {"r²SCAN+rVV10": 2.7, "HSE06-D3(BJ)": 2.6, "rev-vdW-DF2": 3.0, "RPBE": null, "ωB97M-V on a cluster": 2.5}, "spread_in_decades": 0.5}]}, {"of": "Backwards from the path's end over the saddle.", "rates": [{"celsius": 25, "log10_per_second": {"r²SCAN+rVV10": -14.1, "HSE06-D3(BJ)": -12.0, "rev-vdW-DF2": -12.2, "RPBE": -13.1, "ωB97M-V on a cluster": -16.0}, "spread_in_decades": 4.0}, {"celsius": 250, "log10_per_second": {"r²SCAN+rVV10": -2.5, "HSE06-D3(BJ)": -1.3, "rev-vdW-DF2": -1.4, "RPBE": -2.0, "ωB97M-V on a cluster": -3.6}, "spread_in_decades": 2.3}, {"celsius": 600, "log10_per_second": {"r²SCAN+rVV10": 3.7, "HSE06-D3(BJ)": 4.4, "rev-vdW-DF2": 4.3, "RPBE": 4.0, "ωB97M-V on a cluster": 3.0}, "spread_in_decades": 1.4}]}]}, "states": {"about": "All of these are r²SCAN+rVV10's, unless a key names another method. An atom's number is its place in the cell, and a bonded neighbour is any atom within about 1.3 times the sum of the covalent radii, which at a saddle can be a mere contact. Energies count from the surface before the step, with any arriving gas far away. An imaginary wavenumber is from DFT's curvature along a direction that the optimiser's model gave, so its size is roughly a lower limit. Stiff vibrations are the harmonic ones above 1300 cm⁻¹, of the atoms around the reacting bonds alone. A slab's gap and edges are those of the whole thin slab at its k-points, surface states and underside included, so they aren't the material's own. Those points omit Γ, so they can overstate even the slab's gap, and serve only to compare states. Where a molecule has no bound empty level, its LUMO is a state of its box. The dipole is the whole cell's, and is positive where its positive end is on top. Bader's charges are left out where their basins were doubtful, and on a slab with covalent bonds between like atoms, where their signs can mislead. Hirshfeld's are on another scale, and are usually several times smaller. ", "in_order": [{"state": "the surface before the step", "is": "a minimum", "lengths_Å": {"Si49–Si42": 2.36}, "stiff_vibrations_per_cm": [2064, 2094, 3817], "bonded_neighbours_Å": {"Si42": "Si49 2.36, Si37 2.36, Si34 2.39, Ge50 2.41", "Si49": "O80 1.66, Si42 2.36, Ge41 2.40, Ge52 2.47"}, "hirshfeld_charges_e": {"Si42": 0.0, "Si49": 0.18}, "gap_eV": {"r²SCAN+rVV10": 1.63, "HSE06-D3(BJ)": 2.02}, "band_edges_from_the_vacuum_eV": {"r²SCAN+rVV10": {"highest_filled": -4.92, "lowest_empty": -3.29}, "HSE06-D3(BJ)": {"highest_filled": -5.13, "lowest_empty": -3.11}}, "dipole_e_Å": 0.1}, {"state": "the arriving gas", "is": "a molecule of H₂O", "lengths_Å": {"O82–H83": 0.96}, "stiff_vibrations_per_cm": [1629, 3778, 3882], "bonded_neighbours_Å": {"O82": "H83 0.96, H84 0.96", "H83": "O82 0.96"}, "hirshfeld_charges_e": {"O82": -0.31, "H83": 0.15}, "homo_lumo_gap_eV": {"r²SCAN+rVV10": 7.19, "HSE06-D3(BJ)": 7.95}}, {"state": "the adsorbed complex", "is": "a minimum off the path, the lowest that was found with the gas whole, which may lie at another site", "energy_eV": -0.53, "lengths_Å": {"O82–H83": 0.96, "O82–H81": 1.73, "H84–H77": 1.91}, "stiff_vibrations_per_cm": [1592, 2060, 2081, 3409, 3693, 3818], "bonded_neighbours_Å": {"H77": "Ge54 1.56", "H81": "O80 0.98", "O82": "H83 0.96, H84 0.97", "H83": "O82 0.96", "H84": "O82 0.97"}, "hirshfeld_charges_e": {"H77": -0.06, "H81": 0.11, "O82": -0.23, "H83": 0.15, "H84": 0.13}, "gap_eV": {"r²SCAN+rVV10": 1.64, "HSE06-D3(BJ)": 2.04}, "dipole_e_Å": -0.12}, {"state": "the path's start", "is": "a minimum", "energy_eV": -0.4, "lengths_Å": {"Si49–O82": 3.67, "Si42–H83": 4.2, "O82–H83": 0.96, "Si49–Si42": 2.36}}, {"state": "the saddle", "is": "a saddle", "energy_eV": 1.06, "lengths_Å": {"Si49–O82": 1.82, "Si42–H83": 2.07, "O82–H83": 1.04, "Si49–Si42": 3.14}, "angles_deg": {"H83–O82–Si49": 98, "Si42–Si49–O82": 68, "O82–H83–Si42": 144, "Si49–Si42–H83": 45}, "imaginary_wavenumber_per_cm": 200, "stiff_vibrations_per_cm": [2051, 2068, 2394, 3641, 3796], "bonded_neighbours_Å": {"Si42": "Si37 2.35, Si34 2.37, Ge50 2.42", "Si49": "O80 1.67, O82 1.82, Ge41 2.41, Ge52 2.43", "O82": "H84 0.97, H83 1.04, Si49 1.82", "H83": "O82 1.04"}, "hirshfeld_charges_e": {"Si42": -0.08, "Si49": 0.27, "O82": -0.13, "H83": 0.09}, "gap_eV": {"r²SCAN+rVV10": 1.49, "HSE06-D3(BJ)": 1.86}, "dipole_e_Å": 0.24}, {"state": "the path's end", "is": "a minimum", "energy_eV": -0.52, "lengths_Å": {"Si49–O82": 1.65, "Si42–H83": 1.49, "O82–H83": 2.3, "Si49–Si42": 3.66}, "stiff_vibrations_per_cm": [2058, 2106, 2172, 3796, 3802], "bonded_neighbours_Å": {"Si42": "H83 1.49, Si37 2.34, Si34 2.35, Ge50 2.40", "Si49": "O82 1.65, O80 1.66, Ge52 2.44, Ge41 2.47", "O82": "H84 0.96, Si49 1.65", "H83": "Si42 1.49"}, "hirshfeld_charges_e": {"Si42": 0.06, "Si49": 0.32, "O82": -0.28, "H83": -0.09}, "gap_eV": {"r²SCAN+rVV10": 1.75, "HSE06-D3(BJ)": 2.15}, "dipole_e_Å": 0.09}]}, "structures": {"about": "Positions in Å of the reacting groups and the atoms that hold them, with the vacuum along +z. The minima and saddles are r²SCAN+rVV10's. The slab is periodic in its plane, so two bonded atoms may be printed a cell apart.", "the path's start": "Si34 5.54 8.31 12.67; Si37 8.27 5.55 12.38; Ge41 4.22 4.09 13.95; Si42 6.99 6.85 13.87; Si49 6.08 5.07 15.11; Ge50 8.81 7.78 15.16; Ge52 7.79 3.31 15.16; O80 5.73 5.61 16.66; O82 5.63 8.41 16.55; H83 4.80 8.76 16.90; H84 5.61 7.46 16.77", "the saddle": "Si34 5.58 8.31 12.63; Si37 8.21 5.55 12.42; Ge41 4.21 4.04 14.03; Si42 6.89 6.80 13.91; Si49 5.90 4.43 15.71; Ge50 8.76 7.80 15.07; Ge52 7.92 3.17 15.23; O80 5.34 3.74 17.13; O82 6.01 5.99 16.64; H83 6.14 6.64 15.83; H84 5.27 6.18 17.24", "the path's end": "Si34 5.53 8.37 12.57; Si37 8.27 5.54 12.35; Ge41 4.24 4.04 14.15; Si42 7.01 6.95 13.72; Si49 5.87 4.32 15.98; Ge50 8.76 7.78 15.13; Ge52 7.89 3.15 15.26; O80 5.35 3.40 17.27; O82 6.04 5.78 16.72; H83 6.09 6.03 14.43; H84 5.85 5.73 17.66"}, "run_times": ["relaxations with the learned potential PET-MAD and D3(BJ) (81 atoms): 56 s on 8 vCPUs (AMD EPYC).", "search for the step's paths with the learned potential PET-MAD and D3(BJ) (84 atoms): 2,390 s on 16 vCPUs (AMD EPYC).", "starts for a second search with the learned potential PET-MAD and D3(BJ) (84 atoms): 172 s on 8 vCPUs (AMD EPYC).", "searches for saddles and their ends with a learned potential, and not DFT (84 atoms): 54 s on one shared H100.", "single points on a second search's paths with the learned potential PET-MAD and D3(BJ) (84 atoms): 39 s on 4 vCPUs (AMD EPYC).", "search for the lowest product with the learned potential PET-MAD and D3(BJ) (84 atoms): 300 s on 16 vCPUs (AMD EPYC).", "first guesses at the step's saddles with the learned potential PET-MAD and D3(BJ) (84 atoms): 271 s on 16 vCPUs (AMD EPYC).", "relaxations with a learned potential, and not DFT (84 atoms): 28 s on one shared H100.", "checks of the proposed structures with the learned potential PET-MAD and D3(BJ) (84 atoms): 13 s on 8 vCPUs (AMD EPYC).", "single points of a molecule or a capped cluster in HSE06-D3(BJ), ωB97M-V, r²SCAN+rVV10, in a triple-zeta basis, in PySCF, 4 runs (26 to 29 atoms): 300 to 368 s each on 16 vCPUs (AMD EPYC, Intel Xeon).", "single points of a molecule or a capped cluster in HSE06-D3(BJ), ωB97M-V, r²SCAN+rVV10, in a triple-zeta basis, in PySCF (3 atoms): 12 s on 8 vCPUs (AMD EPYC)."]}